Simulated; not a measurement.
{"formula": "HfTi2Se4", "space_group": "C2/m", "property": "magnetic moments under pressure", "method": {"name": "r²SCAN, from cells of slightly less and more volume with the shape and atoms relaxed, at 0 K", "program": "dft", "known_error": "In our tests of r²SCAN on three strongly magnetic metals, the net moment's fall with pressure was within 12% of the measured one in two of them, but three times too small in YFe₂, and in 29 crystals whose d ln m/d ln V was 1 or more, another meta-GGA found no magnetic order in half, and typically differed by a factor of two in the rest."}, "notes": ["The values leave out spin–orbit coupling.", "The remaining notes are on the crystal's structure and ground state.", "Without a U, r²SCAN can turn an insulating sulfide or selenide with moments into a metal, as r²SCAN did GaV₄S₈ in our tests, though most such metals had no gap in HSE06 either.", "r²SCAN can give a metal moments that are too large, or that the real one lacks, and can choose the wrong order."], "caution": "The crystal's structure or ground state is in some doubt; see the notes after the results.", "structure": {"cell": {"a": 13.851, "b": 3.674, "c": 6.542, "beta": 117.47}, "sites": [["Hf", "2a", 0, 0, 0], ["Ti", "4i", 0.2533, 0, 0.3032], ["Se", "4i", 0.1133, 0, 0.4552], ["Se", "4i", 0.3631, 0, 0.0259]], "relaxed_in": "r²SCAN", "starting_structure": "a calculated one from the Alexandria database"}, "values": {"log_moment_slope_with_log_volume": 2.97, "hydrostatic_bulk_modulus_GPa": 63.9}, "ground_state": {"method": "r²SCAN", "program": "dft", "energy_above_hull_meV_per_atom": 40, "magnetic_order": "antiferromagnetic"}, "notes_on_the_results": {"notes": ["With 2% less and more volume (steps of 0.02 in ln V), and the shape and atoms relaxed, in the same magnetic order, the pressure changes by +1.33 and −1.23 GPa, which is a bulk modulus of 63.9 GPa. Each 1% of volume changes a by 0.28%, b by 0.43% and c by 0.39%, and the angles too.", "The integral of the spin density's size, which is 0.37 μB per atom, changes by −6.61% when squeezed and by +5.27% when stretched, so d ln m/d ln V is 2.97.", "The remaining notes are on the crystal's structure and ground state.", "In its magnetic order, a distortion strains the crystal by up to 0.7% and shifts atoms by up to 0.07 Å, which is averaged out in the structure that is given."]}, "run_times": {"this_property": ["r²SCAN relaxation in a fixed cell, 11 runs (14 atoms, 7×7×7 k-mesh, spin-polarised): from 76 s (3 steps) to 5.7 min (5 steps) on 16 vCPUs, summing to 42 min."]}}